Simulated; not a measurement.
{"formula": "PuB12", "space_group": "Fm-3m", "property": "orbital make-up of the electronic states", "method": {"name": "r²SCAN, with Löwdin's projections of the states", "program": "our DFT code", "known_error": "In our tests on 61 crystals, our DFT code and VASP agreed within 0.05 eV on a centre and 1 point on a share nine times in ten, but another choice of orbitals often changes a share by 10 to 60% of itself, and typically moves a centre by 0.1 eV, or by 0.3 for an early metal's d and 0.7 for a metal's p."}, "notes": ["Our DFT code projects the states on free atoms' orbitals, made orthogonal by Löwdin's method, and our own script averages over energy, so counts and shares are approximate.", "A shell's centre is the mean energy of the middle 80% of its filled states, over all its element's atoms, and its marks are the means around their 10% and 90% points. Its count includes its share of the bonds, so a formally empty shell has one too.", "Energies are from the valence-band top, and states are counted down to −12 eV, or −17 for Pu 6d and B 2p. A shell may have gaps between its marks, so its centre is a mean and needn't be a level. Weight in a distant band can pull a mark far out, and the centre too.", "In reality the 5f states of Pu are much changed by spin–orbit coupling and by correlation, which are left out, so their figures are only a rough guide.", "The shares of the highest filled and the lowest empty state are means over any states that are degenerate with them. Those within 0.3 eV can differ, since a flatter band nearby can outweigh that state.", "The rest of the states lies in shells that aren't named, such as most elements' outer s, or in no orbital, as between the atoms. Most metals' empty p shells aren't projected on, so their neighbours' counts and shares take in part of that weight.", "The d shell of Pu is wide enough to take in part of the neighbours' states, so its weight in the filled states can be too high.", "The remaining notes are on the crystal's structure and ground state.", "A partly filled 5f shell has several states in r²SCAN, and a calculation can end in one that is up to 0.1 eV per atom above the lowest, with another gap and another ranking of the magnetic orders.", "r²SCAN can choose the wrong magnetic order, or give one to a crystal that really has none."], "caution": "The crystal's structure or ground state is in some doubt; see the notes after the results.", "values": {"filled_shells": {"Pu 6d": {"electrons_per_atom": 2.4, "centre_eV": -5.34, "lower_mark_eV": -11.8, "upper_mark_eV": -1.2}, "Pu 5f": {"electrons_per_atom": 5.2, "centre_eV": -1.08, "lower_mark_eV": -2.6, "upper_mark_eV": -0.4}, "B 2p": {"electrons_per_atom": 2.3, "centre_eV": -4.82, "lower_mark_eV": -10.6, "upper_mark_eV": -1.5}}, "shares_within_0.3_eV_of_the_valence_band_top_percent": {"Pu 5f": 67, "B 2p": 29, "Pu 6d": 3, "the rest": 1}, "shares_within_0.3_eV_of_the_conduction_band_bottom_percent": {"Pu 5f": 49, "B 2p": 43, "Pu 6d": 6, "the rest": 2}, "shares_of_the_highest_filled_state_percent": {"Pu 5f": 64, "B 2p": 33, "the rest": 2}, "shares_of_the_lowest_empty_state_percent": {"B 2p": 53, "Pu 5f": 34, "Pu 6d": 10, "the rest": 2}}, "structure": {"cell": {"a": 7.476}, "sites": [["Pu", "4a", 0, 0, 0], ["B", "48i", 0.5, 0.1691, 0.1691]], "relaxed_in": "r²SCAN", "starting_structure": "a calculated one from the Materials Project"}, "ground_state": {"method": "r²SCAN", "program": "our DFT code", "energy_above_hull_meV_per_atom": 0, "magnetic_order": "antiferromagnetic"}, "notes_on_the_results": {"notes": ["The remaining notes are on the crystal's structure and ground state.", "The ground state's moments on plutonium are the spins alone, without the orbital moments that spin–orbit coupling brings. The real moments on plutonium, and their order, may be quite different, or they may vanish.", "In r²SCAN, a gap as narrow as this crystal's is often half the real one, or less."]}, "run_times": {"this_property": ["Our DFT code, r²SCAN single point with density of states (52 atoms, 7×7×7 k-mesh, 12×12×12 k-mesh for the density of states, spin-polarised): 3.0 min on 16 vCPUs (AMD EPYC)."]}}